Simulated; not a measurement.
{"series": "Wet etching by H₂SO₅, as an oxidant, with 3 further water molecules: Si–H, with F or GeH₃ on the centre", "what_changes": "the number of GeH₃ groups on the centre", "about": "These values are gathered from the members' own records, and the series may have further members that aren't given here. A pair of members is compared in the methods that have both. The methods disagree on it if two put it in opposite orders, each by more than any stated margin, and it's otherwise too close to tell if one is within that margin. Signs are counted likewise. A percentage is null where the mean size is within the margin. Agreement between methods doesn't show that they're right.", "quantities": [{"quantity": "the free-energy barrier at 25 °C, in kJ/mol, as the largest rise from the separate reactants, their complex or an intermediate", "methods_and_checks": ["Each cluster is a free molecule, whose name gives the bond that breaks after a dash, or as atoms 1 and 2 of its SMILES, and one step's rate isn't a film's etch rate. The functionals' values are def2-TZVPD single points by PySCF 2.15.1, in SMD water unless another continuum is named, on B3LYP-D4's structures, which a learned potential proposed, and with B3LYP-D4's vibrations. Any CCSD(T) is Psi4 1.11's DLPNO, with MP2's correction to the basis limit and ωB97M-V's solvation. The separate reactants are the cluster alone, and the etchant with its waters, each at 1 mol/L but for water, which is pure. Every method's barrier is along the path whose top is the lowest found by ωB97M-V, though it may start from a minimum beside that path, and every method's highest free energy is on that same path, which needn't be the lowest by the other methods. These calculations missed their check against measurements. ωB97M-V's barriers are 13 kJ/mol (17%) off on average for molecules in water, and order 49 of 53 clearly different pairs rightly, but its differences are about as far off as the measured ones are large. Against films' etch rates it's 27 kJ/mol (30%) off for Si, Ge and their compounds, and 44 (54%) too low for metals' oxides. It orders only 24 of 35 clear pairs of films rightly, and wrongly makes nitride faster than silica in dilute HF, and Ge slower than Si in H₂O₂.", "In our oxidations by peroxides, ωB97M-V is on average 14 kJ/mol (about 12% of the barrier) above CCSD(T) at 100 highest saddles whose O–O is over 1.7 Å, by up to 49, but on average level with it at 292 shorter ones. So a barrier with a long O–O is probably too high, and its choice between two mechanisms with unlike O–O lengths is unreliable.", "The products' complex is the lowest oxidised form that was found, which may lie further steps beyond the last saddle.", "The etchant's parts start together, and the cost of bringing them together from a dilute bath is left out."], "members": [{"member": "SiF₃–H", "note": "Oxidation in several steps. Its zero leaves out the coming together of HSO₅⁻ and H₃O⁺ from a dilute bath, whose free energy is +20 kJ/mol by ωB97M-V at 1 mol/L, from three waters round each.", "ωB97M-V": 103.5, "PBE0-D3(BJ)": 83.3, "r²SCAN-D4": 50.1, "LC-ωPBE-D3(BJ)": 117.3, "ωB97M-V in C-PCM": 117.2}, {"member": "Si(GeH₃)₃–H", "note": "Oxidation in one step. Its zero leaves out the coming together of HSO₅⁻ and H₃O⁺ from a dilute bath, whose free energy is +20 kJ/mol by ωB97M-V at 1 mol/L, from three waters round each. Its record lists a doubt.", "ωB97M-V": 135.8, "PBE0-D3(BJ)": 103.2, "r²SCAN-D4": 72.8, "LC-ωPBE-D3(BJ)": 150.4, "ωB97M-V in C-PCM": 155.4}], "agreement": {"margin": 4.0, "all methods": {"on_each_member's_sign": {"agree": 2, "disagree": 0}, "on_each_pair's_order": {"agree": 1, "disagree": 0}}, "PBE0-D3(BJ) against ωB97M-V": {"on_each_member's_sign": {"agree": 2, "disagree": 0}, "on_each_pair's_order": {"agree": 1, "disagree": 0}, "mean_difference": -26.4, "mean_absolute_difference_as_percent_of_the_mean_size": 22.1, "mean_absolute_difference_in_changes_between_members_as_percent_of_their_mean_size": 38.4}, "r²SCAN-D4 against ωB97M-V": {"on_each_member's_sign": {"agree": 2, "disagree": 0}, "on_each_pair's_order": {"agree": 1, "disagree": 0}, "mean_difference": -58.2, "mean_absolute_difference_as_percent_of_the_mean_size": 48.6, "mean_absolute_difference_in_changes_between_members_as_percent_of_their_mean_size": 29.7}, "LC-ωPBE-D3(BJ) against ωB97M-V": {"on_each_member's_sign": {"agree": 2, "disagree": 0}, "on_each_pair's_order": {"agree": 1, "disagree": 0}, "mean_difference": 14.2, "mean_absolute_difference_as_percent_of_the_mean_size": 11.9, "mean_absolute_difference_in_changes_between_members_as_percent_of_their_mean_size": 2.5}, "ωB97M-V in C-PCM against ωB97M-V": {"on_each_member's_sign": {"agree": 2, "disagree": 0}, "on_each_pair's_order": {"agree": 1, "disagree": 0}, "mean_difference": 16.6, "mean_absolute_difference_as_percent_of_the_mean_size": 13.9, "mean_absolute_difference_in_changes_between_members_as_percent_of_their_mean_size": 18.3}}}, {"quantity": "the path's highest free energy above the separate reactants at 25 °C, in kJ/mol", "methods_and_checks": ["Each cluster is a free molecule, whose name gives the bond that breaks after a dash, or as atoms 1 and 2 of its SMILES, and one step's rate isn't a film's etch rate. The functionals' values are def2-TZVPD single points by PySCF 2.15.1, in SMD water unless another continuum is named, on B3LYP-D4's structures, which a learned potential proposed, and with B3LYP-D4's vibrations. Any CCSD(T) is Psi4 1.11's DLPNO, with MP2's correction to the basis limit and ωB97M-V's solvation. The separate reactants are the cluster alone, and the etchant with its waters, each at 1 mol/L but for water, which is pure. Every method's barrier is along the path whose top is the lowest found by ωB97M-V, though it may start from a minimum beside that path, and every method's highest free energy is on that same path, which needn't be the lowest by the other methods. These calculations missed their check against measurements. ωB97M-V's barriers are 13 kJ/mol (17%) off on average for molecules in water, and order 49 of 53 clearly different pairs rightly, but its differences are about as far off as the measured ones are large. Against films' etch rates it's 27 kJ/mol (30%) off for Si, Ge and their compounds, and 44 (54%) too low for metals' oxides. It orders only 24 of 35 clear pairs of films rightly, and wrongly makes nitride faster than silica in dilute HF, and Ge slower than Si in H₂O₂.", "In our oxidations by peroxides, ωB97M-V is on average 14 kJ/mol (about 12% of the barrier) above CCSD(T) at 100 highest saddles whose O–O is over 1.7 Å, by up to 49, but on average level with it at 292 shorter ones. So a barrier with a long O–O is probably too high, and its choice between two mechanisms with unlike O–O lengths is unreliable.", "The products' complex is the lowest oxidised form that was found, which may lie further steps beyond the last saddle.", "The etchant's parts start together, and the cost of bringing them together from a dilute bath is left out."], "members": [{"member": "SiF₃–H", "ωB97M-V": 103.5, "PBE0-D3(BJ)": 83.3, "r²SCAN-D4": 50.1, "LC-ωPBE-D3(BJ)": 117.3, "ωB97M-V in C-PCM": 117.2}, {"member": "Si(GeH₃)₃–H", "ωB97M-V": 135.8, "PBE0-D3(BJ)": 103.2, "r²SCAN-D4": 72.8, "LC-ωPBE-D3(BJ)": 150.4, "ωB97M-V in C-PCM": 155.4}], "agreement": {"margin": 4.0, "all methods": {"on_each_member's_sign": {"agree": 2, "disagree": 0}, "on_each_pair's_order": {"agree": 1, "disagree": 0}}, "PBE0-D3(BJ) against ωB97M-V": {"on_each_member's_sign": {"agree": 2, "disagree": 0}, "on_each_pair's_order": {"agree": 1, "disagree": 0}, "mean_difference": -26.4, "mean_absolute_difference_as_percent_of_the_mean_size": 22.1, "mean_absolute_difference_in_changes_between_members_as_percent_of_their_mean_size": 38.4}, "r²SCAN-D4 against ωB97M-V": {"on_each_member's_sign": {"agree": 2, "disagree": 0}, "on_each_pair's_order": {"agree": 1, "disagree": 0}, "mean_difference": -58.2, "mean_absolute_difference_as_percent_of_the_mean_size": 48.6, "mean_absolute_difference_in_changes_between_members_as_percent_of_their_mean_size": 29.7}, "LC-ωPBE-D3(BJ) against ωB97M-V": {"on_each_member's_sign": {"agree": 2, "disagree": 0}, "on_each_pair's_order": {"agree": 1, "disagree": 0}, "mean_difference": 14.2, "mean_absolute_difference_as_percent_of_the_mean_size": 11.9, "mean_absolute_difference_in_changes_between_members_as_percent_of_their_mean_size": 2.5}, "ωB97M-V in C-PCM against ωB97M-V": {"on_each_member's_sign": {"agree": 2, "disagree": 0}, "on_each_pair's_order": {"agree": 1, "disagree": 0}, "mean_difference": 16.6, "mean_absolute_difference_as_percent_of_the_mean_size": 13.9, "mean_absolute_difference_in_changes_between_members_as_percent_of_their_mean_size": 18.3}}}, {"quantity": "the free energy of the whole reaction with the neutral reagent, between separate molecules with no explicit water at 25 °C, in kJ/mol", "methods_and_checks": ["Each cluster is a free molecule, whose name gives the bond that breaks after a dash, or as atoms 1 and 2 of its SMILES, and one step's rate isn't a film's etch rate. The functionals' values are def2-TZVPD single points by PySCF 2.15.1, in SMD water unless another continuum is named, on B3LYP-D4's structures, which a learned potential proposed, and with B3LYP-D4's vibrations. Any CCSD(T) is Psi4 1.11's DLPNO, with MP2's correction to the basis limit and ωB97M-V's solvation. The separate reactants are the cluster alone, and the etchant with its waters, each at 1 mol/L but for water, which is pure.", "Against eight measured equilibria, ωB97M-V's net reactions are 28 kJ/mol (109%) too favourable for the four in which HF replaces a borate's OH, and 6 (47%) off on average for the rest."], "members": [{"member": "SiF₃–H", "ωB97M-V": -464.6, "PBE0-D3(BJ)": -459.5, "r²SCAN-D4": -456.9, "LC-ωPBE-D3(BJ)": -468.6, "CCSD(T)": -475.6, "ωB97M-V in C-PCM": -461.7}, {"member": "Si(GeH₃)₃–H", "ωB97M-V": -419.1, "PBE0-D3(BJ)": -412.2, "r²SCAN-D4": -407.7, "LC-ωPBE-D3(BJ)": -422.7, "CCSD(T)": -427.7, "ωB97M-V in C-PCM": -415.7}], "agreement": {"margin": 4.0, "all methods": {"on_each_member's_sign": {"agree": 2, "disagree": 0}, "on_each_pair's_order": {"agree": 1, "disagree": 0}}, "PBE0-D3(BJ) against ωB97M-V": {"on_each_member's_sign": {"agree": 2, "disagree": 0}, "on_each_pair's_order": {"agree": 1, "disagree": 0}, "mean_difference": 6.0, "mean_absolute_difference_as_percent_of_the_mean_size": 1.4, "mean_absolute_difference_in_changes_between_members_as_percent_of_their_mean_size": 4.0}, "r²SCAN-D4 against ωB97M-V": {"on_each_member's_sign": {"agree": 2, "disagree": 0}, "on_each_pair's_order": {"agree": 1, "disagree": 0}, "mean_difference": 9.55, "mean_absolute_difference_as_percent_of_the_mean_size": 2.2, "mean_absolute_difference_in_changes_between_members_as_percent_of_their_mean_size": 8.1}, "LC-ωPBE-D3(BJ) against ωB97M-V": {"on_each_member's_sign": {"agree": 2, "disagree": 0}, "on_each_pair's_order": {"agree": 1, "disagree": 0}, "mean_difference": -3.8, "mean_absolute_difference_as_percent_of_the_mean_size": 0.9, "mean_absolute_difference_in_changes_between_members_as_percent_of_their_mean_size": 0.9}, "CCSD(T) against ωB97M-V": {"on_each_member's_sign": {"agree": 2, "disagree": 0}, "on_each_pair's_order": {"agree": 1, "disagree": 0}, "mean_difference": -9.8, "mean_absolute_difference_as_percent_of_the_mean_size": 2.2, "mean_absolute_difference_in_changes_between_members_as_percent_of_their_mean_size": 5.3}, "ωB97M-V in C-PCM against ωB97M-V": {"on_each_member's_sign": {"agree": 2, "disagree": 0}, "on_each_pair's_order": {"agree": 1, "disagree": 0}, "mean_difference": 3.15, "mean_absolute_difference_as_percent_of_the_mean_size": 0.7, "mean_absolute_difference_in_changes_between_members_as_percent_of_their_mean_size": 1.1}}}]}